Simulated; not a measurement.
{"material": "ZrO2 with N on 1.56% of the anion sites and H on 1.56% of the anion sites, stress-free", "series": ["Fluorite oxides with 1 N on anion sites and 1 H on anion sites, in a cell of 32 formula units, stress-free: the host changes", "ZrO2 with 1 N on anion sites and 1 X on anion sites, in a cell of 32 formula units, stress-free: the element X changes", "ZrO2 with n N on anion sites and n H on anion sites, in a cell of 32 formula units, stress-free: the number n changes"], "method": "Plane-wave PAW DFT in our DFT code, with static nuclei, in a neutral periodic cell of 32 formula units, Zr32O62NH. Structures were searched with the learned potential PET-MAD, which also proposed the steps, and relaxed on r²SCAN+rVV10's forces at the k-point (¼, ¼, ¼). Values in r²SCAN, PBEsol and LDA are each relaxed again in that functional, on its own lattice, and HSE06's are single points on the r²SCAN+rVV10 structures. Energies, gaps and charges are taken on four k-points that include Γ, after a search for lower electronic states, which also tries spin in the main method, and in the others if the gap is narrow. A gap is between the last filled and the first empty level there, a defect's included. The smooth cutoff is centred at 570 eV, or 510 eV in HSE06. The cell's edges are free and its angles held. The polar phase's long axis is a, its polar and spacer layers alternate along b, and its polar axis is c. Space groups are those of the pure oxides. The starting state was tested for a plateau by relaxing its atoms further, towards 0.001 eV/Å, and then its cell if they moved, and any fall of over 0.5 meV per formula unit was kept. The reversed states and any minimum on a route weren't tested so. Coordinations are Hoppe's effective ones, with their weighted bond lengths. The dopants' and vacancies' sites aren't searched again in the reversed state, so it can differ in energy. Uniform reversal is a climbing elastic band on which the rows of anions along c are held in step, as is the ions' net shift along a and b. The atoms are otherwise free. A barrier is its top over the starting state. That top wasn't tested for a second unstable direction, so a lower way may lie beside it. The polarisation is half the charge that a reversal moves along c, by Berry phases. Those phases, and the images' and the reversed state's energies, are at (¼, ¼, ¼). The steepest slope is the field along c at which the band's own path would run downhill throughout. Nothing is relaxed in a field, so it only estimates the intrinsic coercive field. Real films switch by nuclei and moving walls, at lower fields. The free path holds no atoms, and its barrier depends on the cell's size. It was searched with PET-MAD, on which its way between the saddles rests. The other methods have only the saddle that is highest in the main one.", "known_errors": ["The checks against measurements give mean differences, for r²SCAN+rVV10 unless another method is named. Our marks were set beforehand. A value's is in brackets, and changes between compositions or stresses have to be within 50% of their size, with 80% going the right way.", "The polarisation by the tetragonal route, against spontaneous ones inferred from Y-doped HfO2 films: 12% off on 3 values (mark 20%). This met our marks.", "That polarisation, against √3 times the remanent one of (111) HfO2 films with Ce, Y or Zr: 2.1 times as large on 5 values (mark 20%); the changes are 46% off; 2 of 2 go the right way. This missed our marks. A remanent value counts only the part of a film that is polar and switches.", "The steepest slope of a uniform reversal's energy against its polarisation, on the route where it's least, against the coercive fields along c of (111) HfO2 films with Ce, Y or Zr: 7.7 times as large on 5 values (mark 50%). This missed our marks. Films switch by nuclei and moving walls.", "Barriers have no measured values. Other dopants weren't checked, nor the effects of vacancies or strain.", "VASP's r²SCAN+rVV10 differs by 4% on 22 barriers (of 74 meV per formula unit on average).", "In undoped crystals, on 24 barriers (of 106 meV per formula unit on average), the differences from the RPA are 5% for r²SCAN+rVV10, 7% for r²SCAN, 5% for PBEsol, 9% for LDA and 12% for HSE06.", "The free path is searched twice, the second time harder, and the lower sound one is kept. ", "Our DFT code warns that the Berry phases' mesh is coarse, but 2×2×4 k-points changed 15 polarisations by 0.3% at most.", "Another quasi-random arrangement of the dopants changed 48 uniform barriers by 11% on average, and 37 meV per formula unit at most."], "starting_state": {"r²SCAN+rVV10": {"a_b_c_A": [5.267, 5.061, 5.09], "volume_per_cation_site_A3": 33.92, "by_element": {"Zr": {"coordination": 6.8, "bond_A": 2.147, "bader_charge_e": 2.68}, "O": {"coordination": 3.4, "bond_A": 2.145, "bader_charge_e": -1.35}, "N": {"coordination": 3.9, "bond_A": 2.14, "bader_charge_e": -1.69}, "H": {"coordination": 2.8, "bond_A": 2.182, "bader_charge_e": -0.64}}, "mean_anion_shifts_from_fluorite_A": {"tetragonal_along_a": 0.354, "polar_along_c": 0.285, "antipolar_along_c": 0.277}}, "gap_eV": {"r²SCAN+rVV10": 3.99, "HSE06": 4.96}}, "uniform_reversal": {"by the tetragonal structure": {"motion": "The threefold oxygens go back through their fluorite sites, and the same layers end polar.", "barrier_meV_per_formula_unit": {"r²SCAN+rVV10": 38.9, "r²SCAN": 38.2, "PBEsol": 38.4, "LDA": 35.1, "HSE06": 38.7}, "polarisation_uC_per_cm2": {"r²SCAN+rVV10": 52.1, "r²SCAN": 50.3, "PBEsol": 52.9, "LDA": 54.7}, "steepest_slope_as_a_field_there_and_back_MV_per_cm": {"r²SCAN+rVV10": [10.3, 9.8], "r²SCAN": [9.9, 9.5], "PBEsol": [10.2, 9.7], "LDA": [10.3, 9.7]}, "reversed_state's_energy_meV_per_formula_unit": {"r²SCAN+rVV10": 2.3, "r²SCAN": 2.0, "PBEsol": 2.0, "LDA": 2.3}, "r²SCAN+rVV10": {"tetragonal_minimum": "yes", "anions'_mean_travel_against_the_cations_A": 0.566, "effective_charge_of_an_anion_over_that_travel_e": -1.95, "images": {"charge_switched_uC_per_cm2": [0.0, 7.2, 14.1, 21.3, 28.6, 39.3, 52.5, 65.5, 76.2, 83.2, 90.2, 97.0, 104.1], "energy_meV_per_formula_unit": [0.0, 6.7, 21.0, 34.3, 38.8, 32.0, 25.1, 31.9, 38.5, 34.5, 22.1, 8.6, 2.3], "largest_force_left_eV_per_A": 0.03}}, "top": {"r²SCAN+rVV10": {"a_b_c_A": [5.236, 5.088, 5.097], "volume_per_cation_site_A3": 33.94, "by_element": {"Zr": {"coordination": 6.4, "bond_A": 2.139, "bader_charge_e": 2.69}, "O": {"coordination": 3.2, "bond_A": 2.139, "bader_charge_e": -1.35}, "N": {"coordination": 3.8, "bond_A": 2.138, "bader_charge_e": -1.71}, "H": {"coordination": 2.4, "bond_A": 2.109, "bader_charge_e": -0.63}}, "mean_anion_shifts_from_fluorite_A": {"tetragonal_along_a": 0.3, "polar_along_c": 0.12, "antipolar_along_c": 0.087}}, "gap_eV": {"r²SCAN+rVV10": 4.19, "HSE06": 5.17}}}, "with the layers changing roles": {"motion": "The spacer layers turn polar as the polar ones turn into spacers. Halfway is the Pbcn structure, or the tetragonal one where the antipolar shift vanishes.", "barrier_meV_per_formula_unit": {"r²SCAN+rVV10": 48.5, "r²SCAN": 46.7, "PBEsol": 47.8, "LDA": 46.9, "HSE06": 47.1}, "polarisation_uC_per_cm2": {"r²SCAN+rVV10": 53.2, "r²SCAN": 51.1, "PBEsol": 54.0, "LDA": 56.1}, "steepest_slope_as_a_field_there_and_back_MV_per_cm": {"r²SCAN+rVV10": [10.0, 8.3], "r²SCAN": [10.0, 7.9], "PBEsol": [10.6, 8.1], "LDA": [10.0, 8.4]}, "reversed_state's_energy_meV_per_formula_unit": {"r²SCAN+rVV10": 17.6, "r²SCAN": 17.5, "PBEsol": 17.5, "LDA": 18.6}, "antipolar_shift_near_halfway_A": {"r²SCAN+rVV10": 0.01, "r²SCAN": 0.01, "PBEsol": 0.01, "LDA": 0.0}, "r²SCAN+rVV10": {"anions'_mean_travel_against_the_cations_A": 0.572, "effective_charge_of_an_anion_over_that_travel_e": -1.97, "images": {"charge_switched_uC_per_cm2": [0.0, 7.9, 16.1, 22.7, 28.6, 35.8, 42.1, 48.4, 58.1, 65.5, 79.7, 93.3, 106.4], "energy_meV_per_formula_unit": [0.0, 7.9, 24.8, 36.0, 39.2, 36.3, 30.5, 26.6, 27.2, 34.9, 48.5, 33.6, 17.6], "largest_force_left_eV_per_A": 0.04}}, "top": {"r²SCAN+rVV10": {"a_b_c_A": [5.248, 5.089, 5.098], "volume_per_cation_site_A3": 34.04, "by_element": {"Zr": {"coordination": 6.3, "bond_A": 2.136, "bader_charge_e": 2.68}, "O": {"coordination": 3.2, "bond_A": 2.137, "bader_charge_e": -1.35}, "N": {"coordination": 3.2, "bond_A": 2.1, "bader_charge_e": -1.7}, "H": {"coordination": 2.9, "bond_A": 2.159, "bader_charge_e": -0.63}}, "mean_anion_shifts_from_fluorite_A": {"tetragonal_along_a": 0.31, "polar_along_c": -0.138, "antipolar_along_c": 0.107}}, "gap_eV": {"r²SCAN+rVV10": 3.95, "HSE06": 4.9}}}, "across the cation planes": {"motion": "The threefold oxygens go on through a plane of cations, by the Pbcm structure. That moves charge the opposite way to the other two routes.", "barrier_meV_per_formula_unit": {"r²SCAN+rVV10": 128.3, "r²SCAN": 140.3, "PBEsol": 131.6, "LDA": 128.5, "HSE06": 160.2}, "polarisation_uC_per_cm2": {"r²SCAN+rVV10": 66.2, "r²SCAN": 67.4, "PBEsol": 65.9, "LDA": 65.9}, "steepest_slope_as_a_field_there_and_back_MV_per_cm": {"r²SCAN+rVV10": [13.9, 13.7], "r²SCAN": [14.7, 14.6], "PBEsol": [14.6, 14.7], "LDA": [16.0, 15.5]}, "reversed_state's_energy_meV_per_formula_unit": {"r²SCAN+rVV10": 4.5, "r²SCAN": 4.4, "PBEsol": 4.2, "LDA": 4.5}, "r²SCAN+rVV10": {"anions'_mean_travel_against_the_cations_A": 0.704, "effective_charge_of_an_anion_over_that_travel_e": -1.99, "images": {"charge_switched_uC_per_cm2": [0.0, 8.4, 18.8, 32.4, 48.7, 67.1, 84.3, 99.9, 113.4, 124.0, 132.3], "energy_meV_per_formula_unit": [0.0, 7.7, 32.2, 71.9, 111.5, 128.1, 112.9, 75.4, 36.4, 12.1, 4.5], "largest_force_left_eV_per_A": 0.05}}, "top": {"r²SCAN+rVV10": {"a_b_c_A": [5.294, 5.0, 5.005], "volume_per_cation_site_A3": 33.12, "by_element": {"Zr": {"coordination": 6.2, "bond_A": 2.128, "bader_charge_e": 2.67}, "O": {"coordination": 3.1, "bond_A": 2.116, "bader_charge_e": -1.34}, "N": {"coordination": 4.0, "bond_A": 2.121, "bader_charge_e": -1.67}, "H": {"coordination": 2.4, "bond_A": 2.129, "bader_charge_e": -0.64}}, "mean_anion_shifts_from_fluorite_A": {"tetragonal_along_a": 0.372, "polar_along_c": 0.634, "antipolar_along_c": 0.633}}, "gap_eV": {"r²SCAN+rVV10": 3.98, "HSE06": 4.97}}}}, "easiest_uniform_route": {"r²SCAN+rVV10": "by the tetragonal structure", "r²SCAN": "by the tetragonal structure", "PBEsol": "by the tetragonal structure", "LDA": "by the tetragonal structure", "HSE06": "by the tetragonal structure"}, "lowest_free_path_found": {"search": "PET-MAD relaxed 14 paths, towards 3 reversed states. The one that was kept, by its r²SCAN+rVV10 top, began as the route by the tetragonal structure, taken as a moving front. It has 2 high summits in PET-MAD, of which r²SCAN+rVV10 refined 1.", "barrier_meV_per_formula_unit": {"r²SCAN+rVV10": 37.9, "r²SCAN": 37.3, "PBEsol": 37.2, "LDA": 34.0, "HSE06": 37.2}, "note": "Its rows of oxygen are in step at its top, as at a saddle of uniform reversal, though a single atom can lead the motion there.", "r²SCAN+rVV10": {"barrier_eV_per_cell": 1.21, "rows_of_oxygen_at_the_top": {"under a fifth of the way": 0, "on their way": 8, "over four fifths of the way": 0}}, "top": {"r²SCAN+rVV10": {"a_b_c_A": [5.238, 5.088, 5.098], "volume_per_cation_site_A3": 33.97, "by_element": {"Zr": {"coordination": 6.4, "bond_A": 2.139, "bader_charge_e": 2.68}, "O": {"coordination": 3.2, "bond_A": 2.139, "bader_charge_e": -1.35}, "N": {"coordination": 3.8, "bond_A": 2.137, "bader_charge_e": -1.71}, "H": {"coordination": 2.3, "bond_A": 2.096, "bader_charge_e": -0.63}}, "mean_anion_shifts_from_fluorite_A": {"tetragonal_along_a": 0.304, "polar_along_c": 0.128, "antipolar_along_c": 0.094}}, "gap_eV": {"r²SCAN+rVV10": 4.19, "HSE06": 5.17}}}, "changes": {"from": "ZrO2, stress-free", "the barrier to uniform reversal by the tetragonal structure, in meV per formula unit": {"r²SCAN+rVV10": -3.3, "r²SCAN": -2.6, "PBEsol": -3.1, "LDA": -3.9, "HSE06": -2.4, "methods_agree_on_the_sign": "yes"}, "the barrier to uniform reversal with the layers changing roles, in meV per formula unit": "Not compared, as the two cases' bands pass by different structures halfway.", "the barrier to uniform reversal across the cation planes, in meV per formula unit": {"r²SCAN+rVV10": -0.8, "r²SCAN": -2.1, "PBEsol": -3.2, "LDA": -2.2, "HSE06": -3.6, "methods_agree_on_the_sign": "too close to tell"}, "the barrier on the lowest free path found, in meV per formula unit": {"r²SCAN+rVV10": -4.3, "r²SCAN": -3.5, "PBEsol": -4.4, "LDA": -4.3, "HSE06": -3.7, "methods_agree_on_the_sign": "yes"}, "the polarisation that reverses by the tetragonal structure, in μC/cm²": {"r²SCAN+rVV10": -1.6, "r²SCAN": -1.4, "PBEsol": -1.6, "LDA": -1.7, "methods_agree_on_the_sign": "yes"}, "the polarisation that reverses across the cation planes, in μC/cm²": {"r²SCAN+rVV10": -0.3, "r²SCAN": -0.4, "PBEsol": -0.3, "LDA": -0.2, "methods_agree_on_the_sign": "too close to tell"}}, "r²SCAN+rVV10_structure_at_the_top_by_the_tetragonal_structure": {"cell_A": [[10.471, 0.0, 0.0], [0.0, 10.176, 0.0], [0.0, 0.0, 10.193]], "fractional_positions": {"Zr": "0.0053 0.0030 0.0108; 0.0084 0.0030 0.5078; 0.9911 0.2472 0.2589; 0.9941 0.2472 0.7599; 0.0092 0.5030 0.0093; 0.0057 0.5017 0.5099; 0.9933 0.7467 0.2575; 0.9943 0.7470 0.7589; 0.2453 0.0104 0.2562; 0.2442 0.0034 0.7596; 0.2559 0.2398 0.0092; 0.2564 0.2484 0.5117; 0.2410 0.5077 0.2662; 0.2443 0.5053 0.7606; 0.2564 0.7489 0.0103; 0.2557 0.7526 0.5123; 0.5019 0.0087 0.0175; 0.5057 0.0016 0.5136; 0.4961 0.2402 0.2642; 0.4958 0.2475 0.7637; 0.5090 0.5053 0.0085; 0.5029 0.5019 0.5113; 0.4925 0.7462 0.2611; 0.4956 0.7503 0.7634; 0.7441 0.0004 0.2608; 0.7448 0.0007 0.7616; 0.7560 0.2451 0.0094; 0.7572 0.2454 0.5112; 0.7401 0.5018 0.2617; 0.7441 0.5035 0.7586; 0.7573 0.7461 0.0085; 0.7567 0.7465 0.5104", "O": "0.1381 0.1348 0.1380; 0.1046 0.1354 0.3879; 0.1476 0.1331 0.6388; 0.1052 0.1340 0.8897; 0.0906 0.3894 0.1583; 0.1595 0.3891 0.4079; 0.0903 0.3878 0.6562; 0.1642 0.3916 0.9074; 0.1464 0.6342 0.1386; 0.1027 0.6316 0.3864; 0.1468 0.6328 0.6377; 0.1053 0.6348 0.8881; 0.0894 0.8891 0.1554; 0.1640 0.8915 0.4064; 0.0917 0.8865 0.6538; 0.1615 0.8896 0.9059; 0.3547 0.1167 0.3950; 0.3987 0.1208 0.6396; 0.3539 0.1179 0.8834; 0.4035 0.3696 0.3929; 0.3422 0.3663 0.6536; 0.4120 0.3590 0.9143; 0.3948 0.6075 0.1436; 0.3504 0.6210 0.3919; 0.3981 0.6202 0.6409; 0.3559 0.6175 0.8906; 0.3381 0.8582 0.1597; 0.4145 0.8603 0.4089; 0.3430 0.8661 0.6558; 0.4109 0.8626 0.9089; 0.6472 0.1318 0.1408; 0.6056 0.1291 0.3911; 0.6483 0.1330 0.6417; 0.6042 0.1329 0.8917; 0.5791 0.3886 0.1577; 0.6588 0.3851 0.4077; 0.5887 0.3885 0.6567; 0.6624 0.3881 0.9057; 0.6459 0.6323 0.1369; 0.6010 0.6289 0.3874; 0.6472 0.6317 0.6367; 0.6068 0.6324 0.8863; 0.5881 0.8877 0.1573; 0.6623 0.8854 0.4058; 0.5918 0.8872 0.6558; 0.6616 0.8850 0.9039; 0.8938 0.1159 0.1387; 0.8547 0.1159 0.3890; 0.8988 0.1164 0.6387; 0.8547 0.1162 0.8887; 0.8346 0.3599 0.1575; 0.9098 0.3616 0.4059; 0.8402 0.3615 0.6559; 0.9134 0.3597 0.9080; 0.8966 0.6153 0.1380; 0.8518 0.6162 0.3880; 0.8971 0.6165 0.6383; 0.8557 0.6159 0.8876; 0.8395 0.8607 0.1549; 0.9131 0.8609 0.4053; 0.8407 0.8609 0.6557; 0.9118 0.8614 0.9052", "N": "0.3885 0.1280 0.1381", "H": "0.3276 0.3668 0.1526"}}, "run_times": ["tighter r²SCAN+rVV10 relaxations of the phases in our DFT code, 4 runs (96 atoms): 48 to 74 s each on 8 vCPUs (AMD EPYC 9755).", "one route's r²SCAN+rVV10 relaxations and elastic bands in our DFT code, with starts and steps from PET-MAD, 3 runs (96 atoms): 560 to 1,816 s each on 8 vCPUs (AMD EPYC 9755).", "a search for paths with PET-MAD, and its r²SCAN+rVV10 saddles in our DFT code, 2 runs (96 atoms): 926 to 1,620 s each on 16 vCPUs (AMD EPYC 9755).", "r²SCAN+rVV10 single points in our DFT code, with a search for lower electronic states and Bader charges (96 atoms): 1,360 s on 8 vCPUs (AMD EPYC 9755).", "the phases, bands and saddle relaxed again in r²SCAN, in our DFT code, with steps from PET-MAD (96 atoms): 1,379 s on 8 vCPUs (AMD EPYC 9755).", "tighter r²SCAN relaxations of the phases in our DFT code (96 atoms): 181 s on 8 vCPUs (AMD EPYC 9755).", "r²SCAN single points in our DFT code, with a search for lower electronic states (96 atoms): 664 s on 8 vCPUs (AMD EPYC 9755).", "the phases, bands and saddle relaxed again in PBEsol, in our DFT code, with steps from PET-MAD (96 atoms): 937 s on 8 vCPUs (AMD EPYC 9755).", "tighter PBEsol relaxations of the phases in our DFT code (96 atoms): 176 s on 8 vCPUs (AMD EPYC 9755).", "PBEsol single points in our DFT code, with a search for lower electronic states (96 atoms): 155 s on 8 vCPUs (AMD EPYC 9755).", "the phases, bands and saddle relaxed again in LDA, in our DFT code, with steps from PET-MAD (96 atoms): 1,272 s on 8 vCPUs (AMD EPYC 9755).", "tighter LDA relaxations of the phases in our DFT code (96 atoms): 114 s on 8 vCPUs (AMD EPYC 9755).", "LDA single points in our DFT code, with a search for lower electronic states (96 atoms): 143 s on 8 vCPUs (AMD EPYC 9755).", "HSE06 single points in our DFT code, with a search for lower electronic states (96 atoms): 60 s on one H100.", "r²SCAN+rVV10 single points in our DFT code, with a search for lower electronic states and Berry phases (96 atoms): 1,794 s on 8 vCPUs (AMD EPYC 9755).", "r²SCAN single points in our DFT code, with a search for lower electronic states and Berry phases (96 atoms): 1,643 s on 8 vCPUs (AMD EPYC 9755).", "PBEsol single points in our DFT code, with a search for lower electronic states and Berry phases (96 atoms): 454 s on 8 vCPUs (AMD EPYC 9755).", "LDA single points in our DFT code, with a search for lower electronic states and Berry phases (96 atoms): 499 s on 8 vCPUs (AMD EPYC 9755)."]}